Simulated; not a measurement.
{"formula": "Mn3Al10", "space_group": "P6_3/mmc", "property": "surface energy and work function", "of": {"face": "(1 0 -1 0)", "termination": "2 Al, with 2 Al at 0.32 Å and Mn at 1.45 Å beneath it as cut"}, "method": {"name": "r²SCAN on a slab", "program": "dft", "known_error": "In our r²SCAN tests on four faces of Fe and Ni, work functions were 0.25 to 1.0 eV too low, and Fe's mean surface energy matched measurement; other magnets' are untested."}, "notes": ["The slab was started in the crystal's magnetic order, and no other was tried at the face.", "The surface stress is rough: in our test on one face of a metal, it went from 0.8 to 1.9 N/m with the mesh and the thickness.", "The moments are sizes, for each element's outermost atoms, however deep those lie. Each is within a sphere whose radius is about 0.4 of its atom's shortest bond, so a change in that bond at the face changes the value by that alone.", "The cut breaks 40.6 Al–Al (2.80 to 2.96 Å) and 6.8 Mn–Al (2.44 Å) bonds per nm², for the two new faces together.", "The slab is bare and stoichiometric. A learned potential (PET-OMat) chose its cut and starting positions, from which r²SCAN relaxed it. A reconstruction may have been missed, and no other thickness was tried.", "The remaining notes are on the crystal's structure and ground state.", "r²SCAN can give a metal moments that are too large, or that the real one lacks, and can choose the wrong order."], "values": {"surface_energy_J_per_m2": 1.37, "work_function_eV": 4.52, "tensile_surface_stress_averaged_over_directions_N_per_m": 1.0, "outer_atoms_move_out_from_slab_middle_A": {"Al": -0.04}, "moment_within_spheres_of_topmost_atoms_μB": {"Mn": 3.67}, "their_moment_within_spheres_in_the_crystal_μB": {"Mn": 2.35}}, "structure": {"cell": {"a": 7.517, "c": 7.863}, "sites": [["Mn", "6h", 0.1173, 0.2346, 0.25], ["Al", "2a", 0, 0, 0], ["Al", "6h", 0.4574, 0.9148, 0.25], ["Al", "12k", 0.2041, 0.4082, 0.5632]], "relaxed_in": "r²SCAN", "starting_structure": "a calculated one from the Materials Project", "slab": {"atoms": 52, "thickness_A": 13.0, "surface_cell": {"a": 7.52, "b": 7.86, "gamma": 90.0}}}, "ground_state": {"method": "r²SCAN", "program": "dft", "energy_above_hull_meV_per_atom": 0, "magnetic_order": "antiferromagnetic"}, "run_times": {"this_property": ["The learned potential PET-OMat, first guess at the structure, which DFT may not use (26 atoms): 13 s on 4 vCPUs (AMD EPYC).", "The learned potential PET-OMat, screening and relaxations of candidate slabs, 4 runs: from 32 s (at most 96 atoms, 1 face) to 98 s (at most 200 atoms, 8 faces) on 16 vCPUs, summing to 3.7 min.", "r²SCAN relaxation in a fixed cell, 4 runs (25 k-points, spin-polarised, cell with vacuum): from 5.4 min (52 atoms, 4 steps) to 60 min (78 atoms, 6 steps) on 16 vCPUs, summing to 1.9 h.", "r²SCAN single point, 7 runs (spin-polarised): from 49 s (26 atoms, 576 k-points) to 38 min (78 atoms, 64 k-points, cell with vacuum) on 16 vCPUs, summing to 1.7 h.", "Together these used 58 vCPU-hours.", "These runs were for 4 cuts of its faces together."]}}